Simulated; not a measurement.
{"formula": "BaAg6Au6", "space_group": "Immm", "property": "plasma frequency and Fermi velocity", "method": {"name": "r²SCAN", "program": "The DFT code and BoltzTraP2 26.3.1", "known_error": "In our tests on 28 metals, its plasma frequencies missed the measured ones by 13% in the median and were mostly too high, most of all in the magnets Fe and FeSn, at 1.7 and 2.6 times the measured."}, "notes": ["BoltzTraP2 interpolated the bands from 2702 irreducible k-points. The sums over the Fermi surface are at 300 K, without spin–orbit coupling. The plasma frequency is Drude's, unscreened. All electrons are taken to have one mean free path λ, which isn't calculated. Correlations that make electrons heavier are left out."], "values": {"plasma_frequency_eV": 5.12, "rms_fermi_velocity_1e5_m_per_s": 8.79, "resistivity_times_mean_free_path_1e-16_ohm_m2": 17.3, "lowest_plasma_frequency_eV": 4.86, "highest_plasma_frequency_eV": 5.5, "resistivity_times_mean_free_path_along_best_axis_1e-16_ohm_m2": 15.4, "resistivity_times_mean_free_path_along_worst_axis_1e-16_ohm_m2": 19.6}, "structure": {"cell": {"a": 5.537, "b": 9.617, "c": 9.663}, "sites": [["Ba", "2a", 0, 0, 0], ["Ag", "4g", 0, 0.3566, 0], ["Ag", "4h", 0, 0.2711, 0.5], ["Ag", "4i", 0, 0, 0.357], ["Au", "4j", 0.5, 0, 0.2237], ["Au", "8k", 0.25, 0.25, 0.25]], "relaxed_in": "r²SCAN", "starting_structure": "a calculated one from the Alexandria database"}, "ground_state": {"method": "r²SCAN", "program": "dft", "energy_above_hull_meV_per_atom": 28, "magnetic_order": "none"}, "notes_on_the_results": {"notes": ["The plasma frequency is 5.50 eV along b, 4.96 along a and 4.86 along c, with a root mean square of 5.12. On their own k-mesh, these sums have 0.26 states per eV and atom at the Fermi level.", "The resistivity times λ is 15.4 × 10⁻¹⁶ Ω m² along b, 17.5 along a and 19.6 along c, with a harmonic mean of 17.3."]}, "run_times": {"this_property": ["r²SCAN single point with band energies, 13 runs (13 atoms, 160 k-points): from 11 s (bands at 59 k-points) to 45 s (bands at 495 k-points) on 16 vCPUs, summing to 6.5 min.", "BoltzTraP2, band interpolation and Boltzmann transport, 5 runs (13 atoms, 5 bands): from 7 s (59 irreducible k-points) to 52 s (2,702 irreducible k-points) on 4 vCPUs (AMD EPYC), summing to 94 s.", "Together these used 1.9 vCPU-hours."]}}